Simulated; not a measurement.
{"formula": "CaAu5Zn", "space_group": "I-4m2", "property": "surface energy and work function", "of": {"face": "(1 1 0)", "terminations": ["CaAu2, with Au at 1.98 Å beneath it as cut", "Au, with AuZn at 0.52 Å beneath it as cut"]}, "method": {"name": "r²SCAN on a slab", "program": "dft", "known_error": "In our r²SCAN tests, work functions were 0.2 eV too low on average and up to 0.7 (37 faces of 16 crystals), and five elements' mean surface energies within 21% of measurement; compounds' are untested."}, "notes": ["The surface stress is rough: in our test on one face of a metal, it went from 0.8 to 1.9 N/m with the mesh and the thickness.", "The cut breaks 15.1 Au–Au (2.80 to 2.88 Å), 11.3 Ca–Au (3.03 to 3.30 Å) and 7.6 Au–Zn (2.88 Å) bonds per nm², for the two new faces together.", "The slab's two sides differ, so its energy and stress are their means, and any pair of numbers is in the order of the terminations.", "The slab is bare and stoichiometric. A learned potential (PET-OMat) chose its cut and starting positions, from which r²SCAN relaxed it, with its middle held. A reconstruction may have been missed, and no other thickness was tried.", "The values leave out spin–orbit coupling."], "structure": {"cell": {"a": 7.077, "c": 5.283}, "sites": [["Ca", "2a", 0, 0, 0], ["Au", "2c", 0, 0.5, 0.25], ["Au", "8g", 0.3024, 0.3024, 0], ["Zn", "2d", 0, 0.5, 0.75]], "relaxed_in": "r²SCAN", "starting_structure": "a calculated one, made by putting other elements into a structure from the Materials Project or the Crystallography Open Database and relaxing it with the learned potential PET-OMat", "slab": {"atoms": 21, "thickness_A": 15.0, "surface_cell": {"a": 5.28, "b": 5.66, "gamma": 62.2}}}, "values": {"mean_surface_energy_J_per_m2": 0.79, "work_function_eV": [3.98, 4.82], "mean_tensile_surface_stress_averaged_over_directions_N_per_m": 1.9, "outer_atoms_move_out_from_slab_middle_A": [{"Au": 0.04, "Ca": 0.0}, {"Au": -0.12}]}, "ground_state": {"method": "r²SCAN", "program": "dft", "energy_above_hull_meV_per_atom": 0, "magnetic_order": "none"}, "notes_on_the_results": {"notes": ["Another cut of this face gives 0.94 J/m², as the mean of its two sides."]}, "run_times": {"this_property": ["The learned potential PET-OMat, first guess at the structure, which DFT may not use (7 atoms): 11 s on 4 vCPUs (Intel Xeon).", "The learned potential PET-OMat, screening and relaxations of candidate slabs, 3 runs (at most 112 atoms): from 43 s (1 face) to 4.8 min (12 faces) on 16 vCPUs (AMD EPYC), summing to 7.0 min.", "r²SCAN relaxation in a fixed cell, 5 runs (cell with vacuum): from 52 s (21 atoms, 49 k-points, 5 steps) to 4.2 min (42 atoms, 28 k-points, 5 steps) on 16 vCPUs, summing to 10 min.", "r²SCAN single point, 7 runs: from 34 s (21 atoms, 110 k-points, cell with vacuum) to 6.0 min (56 atoms, 56 k-points, cell with vacuum) on 16 vCPUs, summing to 19 min.", "r²SCAN single point, 3 runs (7 atoms): from 2.1 min (1,600 k-points) to 4.1 min (1,672 k-points) on 4 vCPUs (Intel Xeon), summing to 9.4 min.", "Together these used 10 vCPU-hours.", "These runs were for 5 cuts of its faces together."]}}